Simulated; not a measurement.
{"formula": "La2Cu2O5", "space_group": "Pbam", "property": "vacancy", "of": {"defect": "La vacancy", "charge": 0}, "method": {"name": "r²SCAN supercell, relaxed in a fixed cell", "program": "dft", "known_error": "In 25 pure metals the vacancy's energy was 0.3 eV from the measured one on average and up to 1.1 eV off, and five vacancies other than O's in compounds with a gap were 0.2 to 1.1 eV too low; no alloy or metallic compound was checked, and of magnetic compounds only two oxides, whose O vacancies were 0.3 and 0.9 eV too high."}, "notes": ["Those differ slightly, which adds to the error of any difference between the runs, and can by itself fail a check.", "Only the neutral defect was calculated, though in a crystal with a gap a charged one may cost less.", "The remaining notes are on the crystal's structure and ground state.", "r²SCAN can choose the wrong magnetic order, or give one to a crystal that really has none."], "caution": "The crystal's structure or ground state is in some doubt; see the notes after the results.", "structure": {"cell": {"a": 5.473, "b": 10.503, "c": 3.883}, "sites": [["La", "4g", 0.193, 0.1382, 0], ["Cu", "4h", 0.2056, 0.3945, 0.5], ["O", "2b", 0, 0, 0.5], ["O", "4g", 0.2139, 0.3964, 0], ["O", "4h", 0.0766, 0.7113, 0.5]], "relaxed_in": "r²SCAN", "starting_structure": "a measured one from the Crystallography Open Database"}, "values": {"formation_energy_with_its_atom_put_in_its_element_eV": null, "element_as": null, "change_of_net_moment_muB": null}, "ground_state": {"method": "r²SCAN", "program": "dft", "energy_above_hull_meV_per_atom": 13, "magnetic_order": "antiferromagnetic"}, "notes_on_the_results": {"notes": ["Its energy isn't settled. It changes the moments of atoms over 5.0 Å away by up to 0.4 μB, so the supercell has left the crystal's magnetic state. In a supercell of 72 atoms that repeats every 9.5 Å, the calculation gave 8.92 eV for the vacancy, against double hcp La (space group P6_3/mmc). A lone vacancy's energy in this crystal may be very different, so nothing here counts as a value. A learned potential (PET-OMat) gave DFT its first guess. Four further starting structures for DFT had a new bond between two of the vacancy's anions. Those gave no clearly lower form.", "The remaining notes are on the crystal's structure and ground state.", "Without a U, the gap in r²SCAN of a compound with moments on an open d shell can be several times too narrow."]}, "run_times": {"this_property": ["The learned potential PET-OMat, relaxations of a supercell with a vacancy (71 atoms, 1 defect position): 49 s on 16 vCPUs (AMD EPYC).", "r²SCAN relaxation in a fixed cell, with its SCF unconverged (71 atoms, 16 k-points, spin-polarised): 14 min on 16 vCPUs (AMD EPYC).", "r²SCAN relaxation in a fixed cell (71 atoms, 16 k-points, spin-polarised, 8 steps): 1.8 h on 32 vCPUs (Intel Xeon).", "r²SCAN single point, 16 runs (spin-polarised): from 14 s (36 atoms, 32 k-points) to 4.6 min (71 atoms, 48 k-points) on 16 vCPUs (AMD EPYC), summing to 42 min.", "r²SCAN single point (71 atoms, 16 k-points, spin-polarised): 7.5 min on 16 vCPUs (AMD EPYC).", "r²SCAN relaxation in a fixed cell, 6 runs (16 k-points, spin-polarised): from 2.0 min (72 atoms, 5 steps) to 8.2 min (71 atoms, 16 steps) on 16 vCPUs (AMD EPYC), summing to 33 min.", "Together these used 82 vCPU-hours.", "Its runs, timed or not, include those on the perfect crystal, but not any shared ones behind its element's energy."]}}